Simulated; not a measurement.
{"material": "amorphous Zr₅₀Si₃₁Al₁₉", "nominal_atomic_percent": {"Al": 19.0, "Si": 31.0, "Zr": 50.0}, "how_its_cells_were_made": "The learned potential PET-MAD-S 1.6 cooled 6 melts of about 100 atoms (starting temperature 2300 to 2900 K) at 26 to 31 K/ps, with its pressure corrected to DFT's, to 45% of their starting temperature, and then to 300 K in a few ps. VASP, in r²SCAN at one k-point, without spin, then relaxed each glass's atoms and volume at 0 K. So fast a quench leaves more disorder than a real glass has, and the composition may really crystallise or unmix.", "cell": "Number 1 of 6. One cell's values scatter about the glass's.", "atoms_in_the_cell": {"Al": 18, "Si": 30, "Zr": 48}, "structure": {"method": "A learned potential's quench, relaxed in r²SCAN by VASP.", "cubic_cell_side_angstrom": 12.202, "positions_angstrom": {"Al": [[5.47, 6.88, 1.83], [7.96, 0.34, 5.66], [11.42, 11.25, 6.45], [8.04, 3.39, 1.39], [7.8, 0.86, 8.12], [5.18, 5.32, 9.95], [11.53, 3.38, 6.8], [9.41, 0.87, 0.53], [9.02, 10.66, 7.28], [6.04, 0.55, 9.86], [6.7, 8.36, 3.5], [6.34, 4.67, 0.04], [3.68, 10.98, 5.91], [5.47, 3.82, 5.26], [1.75, 7.72, 4.91], [5.96, 2.11, 3.21], [10.37, 7.73, 7.85], [10.9, 5.37, 8.83]], "Si": [[4.53, 2.97, 1.12], [1.66, 1.05, 2.98], [8.33, 11.19, 1.81], [11.03, 3.06, 10.38], [11.45, 9.97, 11.68], [3.77, 0.59, 4.06], [1.83, 3.63, 6.2], [10.6, 1.24, 5.49], [3.8, 9.53, 8.29], [3.51, 2.38, 7.68], [0.66, 9.16, 3.01], [8.35, 9.0, 0.27], [0.73, 12.03, 8.58], [2.2, 0.61, 10.95], [3.16, 7.48, 6.97], [6.82, 5.55, 6.34], [9.22, 7.54, 3.86], [1.4, 10.35, 4.97], [2.69, 4.69, 9.93], [11.03, 6.38, 0.68], [2.62, 6.47, 2.74], [7.98, 8.86, 8.98], [3.29, 10.1, 0.48], [5.28, 9.02, 5.49], [1.07, 4.91, 1.62], [9.14, 3.52, 8.52], [9.67, 4.2, 3.5], [4.07, 8.01, 12.17], [0.33, 7.76, 9.63], [11.61, 1.2, 1.66]], "Zr": [[11.04, 10.15, 9.08], [3.49, 5.33, 0.31], [3.51, 9.28, 3.11], [11.24, 8.67, 5.32], [11.64, 0.44, 11.05], [1.49, 0.96, 5.98], [3.9, 4.94, 7.44], [9.18, 4.99, 11.12], [7.25, 5.31, 3.68], [3.02, 7.3, 9.73], [12.11, 3.06, 3.8], [8.46, 6.51, 1.41], [11.67, 11.66, 3.68], [1.63, 2.52, 0.55], [5.33, 1.22, 6.12], [5.63, 7.57, 8.02], [5.07, 10.16, 10.52], [8.51, 3.11, 5.92], [4.18, 2.54, 10.58], [6.57, 7.48, 11.17], [3.13, 3.52, 3.51], [0.41, 5.3, 11.05], [8.53, 11.11, 10.7], [0.85, 6.04, 7.15], [10.49, 9.02, 1.86], [9.98, 5.72, 5.91], [6.2, 10.71, 7.44], [7.85, 8.09, 6.14], [4.57, 6.58, 4.75], [3.47, 12.15, 8.56], [1.23, 7.89, 0.57], [1.17, 2.64, 8.95], [10.79, 3.64, 0.98], [6.61, 0.87, 0.59], [8.94, 10.36, 4.31], [10.53, 1.14, 8.28], [5.99, 9.83, 1.15], [8.09, 6.01, 8.65], [1.81, 10.12, 10.38], [1.01, 11.21, 1.12], [8.22, 2.22, 10.68], [6.3, 3.27, 8.24], [11.71, 6.32, 3.32], [1.28, 9.4, 7.5], [9.0, 1.43, 3.25], [6.09, 11.38, 3.75], [3.89, 0.35, 1.39], [10.02, 7.79, 10.82]]}}, "density": {"method": "The volume that VASP's r²SCAN gave after the learned potential's quench.", "known_error": "Against 31 measured amorphous metals it was 3% high on average, and its root-mean-square error in a change was 9%.", "g_per_cm3": 5.22}, "resistivity": {"method": "Calculated by the Kubo–Greenwood formula, in r²SCAN without spin, by our plane-wave PAW DFT code, at 500 eV on a shifted 3×3×3 mesh. The formula's delta function is broadened to a half-width of 0.1 eV at 1/e of its height. The conductivity is averaged over the axes. The structure is VASP's relaxed one, with no thermal motion, so the temperature enters only by the Fermi function. Spin–orbit coupling, localisation beyond the cell, and a real sample's impurities, voids and surfaces are left out.", "known_error": "It narrowly missed our bar on 93 measured amorphous metals with under 40% of Mn, Fe and Co. It was about 10% low on average, and the root-mean-square error of the logarithm was 26% (32% among films), against 53% for one constant. By a split made afterwards, the 71 that are based on transition metals give 21% against 28%, with 83% of clearly different pairs in the right order, where our bar is 85%. All ten that measure over 300 µΩ cm came out at 0.4 to 0.7 of that. Only one of the 93 held nitrogen, and none was a boride or phosphide of an early transition metal.", "cautions": ["Some of these results are doubtful; see the notes after them."], "at_300_k_microohm_cm": 226.0, "at_other_broadenings_microohm_cm": {"0.05 eV": 237.0, "0.2 eV": 214.0, "0.4 eV": 202.0}, "notes_on_the_results": {"cautions": ["In this cell, the program found no broadening at which the conductivity is level at 300 K.", "The ten checked alloys that were calculated at over 200 µΩ cm came out at 0.5 to 1.4 of their measured values, and mostly too low."]}}, "density_of_states": {"method": "Our sums over the same levels, in r²SCAN without spin, by our plane-wave PAW DFT code, each broadened by exp(−x²/s²) with s = 0.15 eV, and counting both spins.", "known_error": "It wasn't checked against measurements. A measured Sommerfeld coefficient is larger than the bare one, by the electrons' coupling to vibrations and spins.", "at_the_fermi_level_per_ev_and_atom": 0.56}, "run_times": ["r²SCAN ground state and Kubo–Greenwood sums in our DFT code (96 atoms): 136 s on 16 vCPUs (AMD EPYC)."]}